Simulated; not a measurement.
{"formula": "LaNiSb3", "space_group": "Pbcm", "property": "Bader charges", "method": {"name": "r²SCAN, with Bader's analysis of the density", "program": "our DFT code", "known_error": "In our tests on over 100 crystals, our DFT code's and VASP's mean charges of an element differed by 0.01 e in the median, and by about 0.3 e at most, in perchlorates, where our DFT code's match a calculation with all the electrons."}, "notes": ["Sites are numbered by element in the order of the structure's list, and are given only where an element's atoms differ by 0.05 e or more.", "A Bader charge is not an oxidation state: in a salt it's usually smaller, and in an alloy it also counts how the atoms share the space.", "Our own script averages the atoms' charges, and gives any maximum of the density on a bond between two like atoms of a non-metal or metalloid to those atoms.", "Electrons between the atoms, as in an electride, count as an atom's unless the density has a maximum there.", "The values leave out spin–orbit coupling."], "values": {"mean_charges_e": {"La": 1.5, "Ni": -0.25, "Sb": -0.42}, "charges_of_unlike_sites_e": {"Sb1": 0.17, "Sb2": -0.76, "Sb3": -0.77, "Sb4": 0.06, "Sb5": -0.59}, "mean_basin_volumes_Å3": {"La": 23.0, "Ni": 13.9, "Sb": 29.4}}, "structure": {"cell": {"a": 13.03, "b": 6.251, "c": 12.271}, "sites": [["La", "4c", 0.2009, 0.25, 0], ["La", "4d", 0.1968, 0.7223, 0.25], ["Ni", "8e", 0.4068, 0.5472, 0.6351], ["Sb", "4c", 0.4735, 0.25, 0], ["Sb", "4c", 0.7158, 0.25, 0], ["Sb", "4d", 0.2909, 0.2212, 0.25], ["Sb", "4d", 0.445, 0.5959, 0.25], ["Sb", "8e", 0.0027, 0.5135, 0.6239]], "relaxed_in": "r²SCAN", "starting_structure": "a measured one from the Crystallography Open Database"}, "ground_state": {"method": "r²SCAN", "program": "our DFT code", "energy_above_hull_meV_per_atom": 8, "magnetic_order": "none"}, "run_times": {"this_property": ["Our DFT code, r²SCAN single point with Bader charges (40 atoms, 90 k-points): 1.7 min on 16 vCPUs (AMD EPYC)."]}}